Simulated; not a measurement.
{"formula": "KCuCl2F", "space_group": "I4/mcm", "property": "magnetic ordering temperature, exchange couplings and magnons", "method": {"name": "r²SCAN+U (U = 3 eV on Cu) fit to collinear orders' energies, with a classical Monte Carlo", "program": "The DFT code and UppASD 6.0.2", "known_error": "Our tests had too few crystals with such spins to give its error."}, "notes": ["The couplings are from the energies of collinear orders, with the relaxed crystal held. 13 runs were made, in cells of up to 20 atoms. The k-meshes have 30 to 75 points.", "The magnons are from linear spin-wave theory without anisotropy.", "Without a U, this fit gave KCuF₃ five times its measured temperature, so with spins on Cu its temperatures may be far too high.", "The Curie–Weiss temperature is much rougher than an ordering temperature, and can have the wrong sign where couplings compete.", "A coupling's neighbours are the number of such pairs that an atom of its first site has, on average.", "With the same couplings, quantum spins S would have mean-field and Curie–Weiss temperatures (S + 1)/S times as large as these classical ones.", "With a U the couplings and magnons may still be too strong. Classical spins order too low, which can hide that in the temperature.", "The remaining notes are on the crystal's structure and ground state.", "In our tests on five chlorides and bromides, the gap in r²SCAN with a U was up to 1.5 eV too narrow. We have tested no fluoride, whose gap may be several eV too narrow.", "r²SCAN+U can choose the wrong magnetic order, or give one to a crystal that really has none."], "values": {"neel_temperature_K": 135, "mean_field_temperature_K": 319, "curie_weiss_temperature_K": -291, "model_keeps_the_order": true, "magnon_bandwidth_meV": 172, "fastest_magnon_speed_km_per_s": 88, "slowest_magnon_speed_km_per_s": 31, "mean_spins_with_what_they_induce_μB": {"Cu": 1.0}, "chief_couplings": [{"pair": "Cu–Cu", "distance_Å": 3.86, "neighbours": 2, "spins": "opposed", "J_meV": -37.4}, {"pair": "Cu–Cu", "distance_Å": 5.12, "neighbours": 4, "spins": "parallel", "J_meV": 1.4}, {"pair": "Cu–Cu", "distance_Å": 6.41, "neighbours": 4, "spins": "opposed", "J_meV": -1.0}, {"pair": "Cu–Cu", "distance_Å": 7.72, "neighbours": 2, "spins": "parallel", "J_meV": -1.0}]}, "structure": {"cell": {"a": 7.246, "c": 7.715}, "sites": [["K", "4a", 0, 0, 0.25], ["Cu", "4d", 0, 0.5, 0], ["Cl", "8h", 0.2212, 0.7212, 0], ["F", "4b", 0, 0.5, 0.25]], "relaxed_in": "r²SCAN+U (U = 3 eV on Cu)", "starting_structure": "a calculated one, made by putting other elements into a structure from the Materials Project or the Crystallography Open Database and relaxing it with the learned potential PET-OMat"}, "ground_state": {"method": "r²SCAN+U", "program": "dft", "energy_above_hull_meV_per_atom": 30, "magnetic_order": "antiferromagnetic"}, "notes_on_the_results": {"notes": ["They are fitted to E = −Σ J e·e over pairs of unit vectors, so a positive J favours parallel spins. There are 6 couplings, out to 7.7 Å, which take in those of longer bonds. Of the couplings, 2 are too small to tell from none, and taken as none. The fit misses the energies by 0.12 meV per spin, where those energies span 80 meV per spin.", "All of one atom's couplings add up to: Cu +82.5 meV. In such a sum each counts as positive where it favours this order. In the model, parallel spins lie 79 meV per spin above this order, with the structure held.", "In the model this order is stable against every small turn, so no spiral, canting or other order lies lower."]}, "run_times": {"this_property": ["r²SCAN+U single point, 12 runs (spin-polarised): from 17 s (10 atoms, 75 k-points) to 57 s (20 atoms, 30 k-points) on 4 vCPUs (Intel Xeon), summing to 7.3 min.", "r²SCAN+U single point (20 atoms, 30 k-points, spin-polarised): 25 s on 16 vCPUs (Intel Xeon).", "UppASD, classical Heisenberg Monte Carlo temperature scan with the model's ground state and spin waves (4 spins and 24 couplings per cell, supercells of some thousands of spins): 21 s on 16 vCPUs (AMD EPYC).", "Together these used 42 vCPU-minutes."]}}